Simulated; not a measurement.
{"formula": "Mo2N", "space_group": "I4_1/amd", "property": "core-level shift in X-ray photoemission", "of": {"line": "N 1s", "reference": "TiN, in space group 225"}, "method": {"name": "r²SCAN without spin–orbit coupling, with a core electron lifted to the Fermi level on one atom in a supercell of 48 atoms, and the valence electrons relaxed (ΔSCF). Our own script subtracts the reference crystal's result", "program": "VASP 6.6.1", "known_error": "In our tests on 43 lines of metals it missed the measured shifts by 0.3 eV on average, and Pd's and Pt's in intermetallics were about 0.6 too high."}, "notes": ["A positive shift is a higher binding energy than the reference's. The initial-state part is from the level's depth in the ground state, and the screening part is positive where the hole is screened less well than in the reference. Satellites, vibrations and surfaces are left out.", "The level's depth is from the crystal's own cell, and the screening part from two runs of the supercell with the same settings, with the hole and without. There the hole's atom is a species of its own, and the others may have softer PAW files.", "The reference was calculated at its measured structure.", "The remaining notes are on the crystal's structure and ground state.", "A real form can lie above another if it is made at high pressure or temperature. DFT can also misrank two forms, as r²SCAN puts rutile above anatase, and hcp Co above bcc."], "caution": "The crystal's structure or ground state is in some doubt; see the notes after the results.", "values": {"binding_energy_from_the_fermi_level_eV": 398.02, "binding_energy_shift_eV": 0.85, "initial_state_part_eV": 0.93, "screening_part_eV": -0.08, "counted_from": "the Fermi level", "reference_counted_from": "the Fermi level"}, "structure": {"origin_choice": 2, "cell": {"a": 4.256, "c": 7.922}, "sites": [["Mo", "8e", 0, 0.25, 0.1386], ["N", "4a", 0, 0.75, 0.125]], "relaxed_in": "r²SCAN", "starting_structure": "a measured one from the Crystallography Open Database"}, "ground_state": {"method": "r²SCAN", "program": "our DFT code", "energy_above_hull_meV_per_atom": 44, "magnetic_order": "none"}, "notes_on_the_results": {"notes": ["The remaining notes are on the crystal's structure and ground state.", "Another structure of this formula, one built by analogy with a form of Tc₂N, in space group P6_3/mmc, lies 25 meV per atom below the crystal."]}, "run_times": {"this_property": ["VASP, r²SCAN ground state with its core levels, 2 runs: 46 s (2 atoms, 22×22×22 k-mesh) and 55 s (6 atoms, 1,152 k-points) on 16 vCPUs (AMD EPYC).", "VASP, r²SCAN ΔSCF core-level binding energy from a ground state and a core-hole run, 2 runs: 5.5 min (48 atoms, 36 k-points) and 6.1 min (54 atoms, 4×4×4 k-mesh) on 16 vCPUs.", "Together these used 3.6 vCPU-hours.", "Its runs, timed or not, include those on its reference."]}}